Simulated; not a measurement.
{"formula": "CsHSO4", "space_group": "P2_1/c", "property": "spin–orbit splittings at the band edges", "method": {"name": "r²SCAN with spin–orbit coupling", "program": "dft", "known_error": "In our tests on 11 semiconductors with no atom heavier than tellurium, r²SCAN's split-off energies were typically 5% under the measured ones (in Carrier and Wei, arXiv:cond-mat/0403409), while its gaps are usually too narrow, and its spin splittings have had only one test against measurement (Sakano et al., arXiv:1205.3005)."}, "notes": ["The bands, and so the gap, were made self-consistent with spin–orbit coupling, with no atom moved.", "The crystal has an inversion, which with time reversal keeps every level twofold, so no band's spins are split.", "Coordinates of k are in the reciprocal axes of the conventional cell.", "The remaining notes are on the crystal's structure and ground state.", "The gap in r²SCAN is typically 20 to 30% too narrow, by our tests."], "values": {"r²SCAN_gap_without_the_coupling_eV": 6.28, "r²SCAN_gap_with_the_coupling_eV": 6.28, "valence_top_at": "near k = (0.08, 0, −0.17)", "conduction_bottom_at": "Γ", "valence_spin_splitting_meV": 0, "valence_spin_splitting_coefficient_α_eV_Å": 0, "conduction_spin_splitting_meV": 0, "conduction_spin_splitting_coefficient_α_eV_Å": 0}, "structure": {"cell": {"a": 7.783, "b": 8.172, "c": 7.732, "beta": 110.61}, "sites": [["Cs", "4e", 0.2147, 0.1292, 0.2088], ["H", "4e", 0.3701, 0.7049, 0.9529], ["S", "4e", 0.2479, 0.6316, 0.2216], ["O", "4e", 0.1025, 0.7507, 0.142], ["O", "4e", 0.1951, 0.0014, 0.8167], ["O", "4e", 0.3323, 0.5729, 0.0901], ["O", "4e", 0.4134, 0.727, 0.368]], "relaxed_in": "r²SCAN", "starting_structure": "a measured one from the Crystallography Open Database"}, "ground_state": {"method": "r²SCAN", "program": "dft", "energy_above_hull_meV_per_atom": 0, "magnetic_order": "none"}, "notes_on_the_results": {"notes": ["Without the coupling, neither edge is a threefold level that lies clear of the other bands, so no split-off energy is given."]}, "run_times": {"this_property": ["r²SCAN+SOC single point with band energies (28 atoms, 3×3×3 k-mesh, with a search for the band edges over many further k-points): 20 s on 16 vCPUs (AMD EPYC)."]}}